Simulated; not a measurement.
{"fragment": "NbF2", "formula": "NbF2", "face": "NbSi₂(10-12)", "about": "Part of a network of reactions for the thermal atomic layer deposition of NbSi2 on itself. The slab was cut from the crystal at rev-vdW-DF2's lattice (a = 4.810, c = 6.607 Å), and is 7.6 Å thick, with its lowest 52% of atoms held and Si outermost. In rev-vdW-DF2 it had the lowest surface energy, by only 1 to 3%, of 24 endings of 6 low-index faces that aren't polar, each in its smallest cell, at chemical potentials midway between those of the film's equilibria with its two neighbouring solids. In rev-vdW-DF2's tests of this slab with Cl, CO and an adatom, a finer k-mesh than the energies' moved an energy of adsorption by up to 0.006 eV (0.5%), a wider cell (where the site was the same) by 0.01 eV (1.0%), and more held layers by 0.03 eV (2.5%), where the percentages are of those energies' mean size.", "method": "Plane-wave PAW DFT. rev-vdW-DF2 made the structures and vibrations, from starts that learned potentials proposed, and r²SCAN+rVV10, optB88-vdW and RPBE are single points on those structures. optB88-vdW is close kin to rev-vdW-DF2, so their agreement shows little, and RPBE has no dispersion, so it binds large fragments too weakly. A star marks what is adsorbed. Each fragment is alone in its cell on a clean face, where a film that grows is crowded and rough. Energies are electronic, with no zero-point energy unless they say so. The slab is Nb27Si60, with its lowest 45 atoms held, in a cell of 1.53 nm² by 22.5 Å, with a dipole correction. Its k-mesh is 2×2 shifted for structures and 3×3 shifted for energies, which are extrapolated from a Gaussian smearing of 0.2 eV. Each energy had a search for lower electronic states. rev-vdW-DF2's also tested for a magnet, and the other methods have spin only where it found one. Free molecules and solids were relaxed in rev-vdW-DF2 too, in cells and meshes of their own, and each method has one cutoff for them and the slab. Atoms count as bonded within 1.22 times the sum of their covalent radii plus 0.1 Å, and hollows of different stacking aren't told apart. Wavenumbers are with the slab held still, so by the reduced mass the stretch of a bond to one of its atoms is too low, by up to about half where that atom is much the lighter.", "search": "The learned potential PET-MAD relaxed 48 starts, which were made by docking it at random sites. It then tried 32 changes to the lowest. Another learned potential relaxed 48 more starts. DFT relaxed 4 of the proposed structures.", "known_errors": ["Against 9 binding energies of H, O and small molecules on Ru, Rh and Ir, derived from measurements, the mean absolute error was 0.33 eV (29% of the mean size) in rev-vdW-DF2, 0.49 (43%) in r²SCAN+rVV10, 0.33 (29%) in optB88-vdW and 0.29 (25%) in RPBE. In rev-vdW-DF2, all of them were too strong. RPBE's error is mostly that of NH₃ and two alkanes, which it binds too weakly or not at all. In rev-vdW-DF2, 7 differences between them of over 0.2 eV (0.61 on average) were 25% off, and 100% had the right sign. So rev-vdW-DF2 missed our pass mark (0.2 eV and 25%, with differences under 50% off and 85% right in sign). Trends between faces are barely tested. No measured case had a halogen, a precursor or a large ligand, or was on Mo or a compound.", "In all 26 whole reactions that were checked against tabulated enthalpies (of metal halides, carbonyls and RuO₄), all four methods put the way from the gaseous precursor to the film too far uphill, by a mean 1.6 to 1.9 eV a molecule (47% to 57% of the mean size). Their spread doesn't show this error, and how it's shared among the steps is unknown.", "A random 75 early fragments were searched again, about three times as hard and from another seed. In rev-vdW-DF2 that found a state over 0.1 eV lower (3% of a mean formation energy) in 6 of them, by at most 0.8 eV. The larger ones among them had had about 50 to 65 starts on PET-MAD, where later ones have 112."], "first_starts_that_became_something_else_on_PET-MAD": {"NbF* + F*": 9}, "formation_energy_eV": {"reaction": "Nb(solid) + 2 HF(g) → NbF2* + H2(g)", "rev-vdW-DF2": -2.73, "r²SCAN+rVV10": -3.18, "optB88-vdW": -2.9, "RPBE": -2.42, "range": "0.76 eV, 27% of their mean size (0.45 eV without RPBE)", "signs": "agree"}, "in_rev-vdW-DF2": {"bonded": "Nb to 2 Nb and 4 Si; F to 1 Nb", "bonds_to_the_slab_Å": {"Nb1–Si(s)": [2.53, 2.6, 2.68, 2.77], "Nb1–Nb(s)": [3.06, 3.22], "F3–Nb(s)": [2.21]}, "own_bonds_Å": {"Nb1–F2": 1.9, "Nb1–F3": 2.09}, "bader_charge_e": 0.11, "bader_charges_e": {"Nb1": 1.49, "F2": -0.65, "F3": -0.73}, "work_function_eV": {"clean": 4.98, "with_it": 5.2}, "d_band_centre_of_the_bonded_atoms_when_clean_eV": 0.64, "largest_move_of_a_slab_atom_Å": 0.97, "wavenumbers_cm-1": "57 85 116 125 180 192 273 396 611", "poses_and_their_eV_above_it_on_the_structures_mesh": [["Nb to 2 Nb and 4 Si; F to 1 Nb", 0.0], ["Nb to 2 Nb and 4 Si; F to 1 Nb", 0.07], ["Nb to 2 Nb and 5 Si; F to 1 Nb", 0.13], ["Nb to 3 Nb and 3 Si; F to 1 Nb", 0.22]], "structure_Å": "Nb1 0.00 0.00 1.00; F2 0.41 0.22 2.84; F3 -1.52 -1.40 1.29; Si(s) -0.19 -0.10 -1.59; Nb(s) -2.56 -1.06 -0.63; Nb(s) 0.59 2.45 -0.74; Si(s) 1.58 -1.65 -0.57; Si(s) 2.37 0.71 -0.02; Si(s) -1.82 1.47 0.03"}, "doubts": ["Some of these results are doubtful; see the notes after them."], "notes_on_the_results": {"doubts": ["It moves distant atoms of the slab by up to 0.97 Å, so its energy may include a change of the face itself."]}, "run_times": ["a search for a fragment's poses with the learned potential PET-MAD (90 atoms): 193 s on 16 vCPUs (AMD EPYC).", "relaxations with a learned potential, and not DFT (90 atoms): 6 s on one shared H100.", "rev-vdW-DF2 relaxation of a slab, 5 runs (87 to 90 atoms): 33 to 97 s each on 16 vCPUs (AMD EPYC).", "rev-vdW-DF2 single point on a slab, with a search for lower electronic states, 3 runs (87 to 90 atoms): 16 to 177 s each on 16 vCPUs (AMD EPYC).", "r²SCAN+rVV10 single point on a slab, with a search for lower electronic states, 2 runs (87 to 90 atoms): 97 to 126 s each on 16 vCPUs (AMD EPYC).", "optB88-vdW single point on a slab, with a search for lower electronic states, 2 runs (87 to 90 atoms): 36 s each on 16 vCPUs (AMD EPYC).", "RPBE single point on a slab, with a search for lower electronic states, 2 runs (87 to 90 atoms): 28 to 31 s each on 16 vCPUs (AMD EPYC).", "rev-vdW-DF2 force constants of an adsorbate by finite differences in the DFT code (90 atoms): 174 s on 16 vCPUs (AMD EPYC)."]}